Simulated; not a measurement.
{"material": "amorphous B₆₆Si₁₆H₉N₉ at 2.393 g/cm³", "family": "covalent amorphous films", "design": {"base": "B", "second": "Si", "second_percent": 16, "third": "N", "third_percent": 9, "fourth": "H", "fourth_percent": 9, "packing": 97}, "nominal_atomic_percent": {"B": 66.0, "H": 9.0, "N": 9.0, "Si": 16.0}, "method": "Learned potentials (NEPs) cooled 6 melts of about 108 atoms (starting temperature 2800 to 3300 K) at 6.2 to 29 K/ps, at the design's density. Of several coolings of each, the amorphous one of lowest energy was annealed by the learned potential PET-MAD. The amorphous ones were 6 from NEP89. r²SCAN+rVV10 then relaxed each glass's atoms at 0 K. Springs hindered gas molecules from forming while it was hot, and where there is Si they also hinder any O from bonding to C or H. The density is an input. So fast a quench leaves far more dangling bonds than a real film has, and the composition may really crystallise or unmix. VASP then calculated the cells in r²SCAN+rVV10 at one k-point, without spin. A cell counts as relaxed if no force is over 0.15 eV/Å. A learned potential proposes how the ions follow a strain or a field, and directions in which it slides are pinned. That can leave one cell's modulus a fifth too high. The moduli are Voigt's averages, an upper bound. Neighbours are counted within 0.4 Å of the sum of their covalent radii but not across four-membered rings, and their means are over the atoms other than hydrogen. The mean bond length averages each kind of bond's median, and leaves out bonds to hydrogen. The formation energy is from the elements' crystals and molecules, whose runs had their own cutoff and k-meshes, with no correction. The electrons' responses are plain r²SCAN's. The spectrum is of independent electrons on a finer mesh, with the empty bands raised by HSE06's shift. The index is at 633 nm, from ε∞ in a finite field, with that spectrum's dispersion. A defect's absorption can pull a cell's index below √ε∞.", "check_against_measurements": {"summary": "Against measurements on deposited films, at their measured densities, this method's mean error, and its root-mean-square error in a change, were: Young's modulus 15% high and 31% (9 cases, and 4 with no value); index 31% high and 76% (10 cases, and 7 with no value); dielectric constant κ 4% low and 23% (13 cases, and 1 with no value). Over amorphous materials of all sorts, they were 1% high and 2% for 50 bond lengths, and 1% high and 13% for 53 coordination numbers. The index did no better than predicting no change. No formation energy or thermal conductivity was compared.", "properties": {"Young's modulus": {"bar": "missed, with an error in a change of 31%, against a bar of 22% and 143% for predicting no change", "least_change_taken_as_resolved": "37%"}, "dielectric constant κ": {"bar": "missed, with an error in a change of 23%, against a bar of 15% and 40% for predicting no change", "least_change_taken_as_resolved": "27%"}, "mean bond length": {"bar": "missed, with an error in a change of 2.7% among films, against a bar of 2% and 22% for predicting no change", "least_change_taken_as_resolved": "4%"}, "mean coordination number": {"bar": "missed, with an error in a change of 13% (15% among films), against a bar of 10% and 69% for predicting no change", "least_change_taken_as_resolved": "17%"}}, "failed": {"refractive index": "an error in a change of 76%, against a bar of 3.5% and 18% for predicting no change"}}, "density_g_per_cm3": {"mean": 2.393, "standard_error": 0.0, "cells": 6}, "youngs_modulus_gpa": {"mean": 230.714, "standard_error": 2.738, "cells": 6}, "mean_coordination": {"mean": 5.128, "standard_error": 0.046, "cells": 6}, "mean_bond_length_angstrom": {"mean": 1.83, "standard_error": 0.005, "cells": 6}, "formation_energy_ev_per_atom": {"mean": 0.056, "standard_error": 0.012, "cells": 6}, "pressure_gpa": {"mean": 0.298, "standard_error": 1.118, "cells": 6}, "reuss_lower_bound_on_youngs_modulus_gpa": 216.102, "neighbours": {"B": {"B": {"number": 4.573, "median_distance_angstrom": 1.783}, "H": {"number": 0.124, "median_distance_angstrom": 1.197}, "N": {"number": 0.176, "median_distance_angstrom": 1.481}, "Si": {"number": 0.674, "median_distance_angstrom": 2.05}}, "H": {"B": {"number": 0.914, "median_distance_angstrom": 1.197}, "N": {"number": 0.069, "median_distance_angstrom": 1.027}, "Si": {"number": 0.19, "median_distance_angstrom": 1.67}}, "N": {"B": {"number": 1.293, "median_distance_angstrom": 1.481}, "H": {"number": 0.069, "median_distance_angstrom": 1.027}, "Si": {"number": 1.845, "median_distance_angstrom": 1.76}}, "Si": {"B": {"number": 2.786, "median_distance_angstrom": 2.05}, "H": {"number": 0.107, "median_distance_angstrom": 1.67}, "N": {"number": 1.039, "median_distance_angstrom": 1.76}, "Si": {"number": 0.544, "median_distance_angstrom": 2.408}}}, "notes_on_the_results": {"remarks": ["Cell 1 gave no response to a field. Its ε∞ was very uneven or far too large, as a level in the gap can make it, and is left out.", "Cell 2 gave no response to a field. Its ε∞ was very uneven or far too large, as a level in the gap can make it, and is left out.", "Cell 3 gave no response to a field. The electrons didn't reach self-consistency.", "HSE06's highest filled and lowest empty levels at Γ, which may be a defect's, lie 0.68, 0.23, 0.62, 1.07 eV apart in the cells. It puts the six levels on each side of the gap 0.49 eV further apart, on average, than r²SCAN does."]}, "run_times": ["melt and quenches on learned NEPs in LAMMPS, and an anneal on PET-MAD-S 1.6, 6 runs (103 to 110 atoms): 5,826 to 7,466 s each on 4 vCPUs (AMD EPYC).", "r²SCAN+rVV10 relaxation in VASP, 6 runs (103 to 110 atoms): 401 to 730 s each on 16 vCPUs (AMD EPYC, Intel Xeon).", "r²SCAN response to a field in VASP, 3 runs (103 to 110 atoms): 508 to 668 s each on 16 vCPUs (Intel Xeon).", "r²SCAN+rVV10 force constants in VASP, with no result: 292 s on 16 vCPUs (Intel Xeon).", "r²SCAN+rVV10 elastic constants in VASP, 6 runs (103 to 110 atoms): 691 to 1,158 s each on 16 vCPUs (AMD EPYC, Intel Xeon).", "HSE06 levels in VASP, 4 runs (103 to 110 atoms): 72 to 106 s each on 16 vCPUs (AMD EPYC).", "r²SCAN optical spectrum in VASP, 4 runs (103 to 110 atoms): 269 to 370 s each on 16 vCPUs (AMD EPYC, Intel Xeon).", "r²SCAN+rVV10 force constants in VASP, 2 runs (103 to 110 atoms): 424 to 528 s each on 16 vCPUs (AMD EPYC, Intel Xeon).", "r²SCAN response to a field in VASP, with no result: 1,570 s on 16 vCPUs (Intel Xeon)."]}